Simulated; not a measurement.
{"formula": "SbSe2", "space_group": "C2/m", "property": "point defect", "of": {"defect": "I on Se's site", "site": ["Se", "4i", 0.3463, 0, 0.3961]}, "method": {"name": "HSE06 supercell at one k-point, with the atoms held where r²SCAN+rVV10 left them after a search in PBEsol, and corrected for its size", "program": "VASP 6.6.1, with our DFT code for the band gap and the permittivities, and pydefect 0.10.1 for the correction"}, "notes": ["Only the nearest neighbours are listed, so longer bonds may be left out.", "The remaining notes are on the crystal's structure and ground state.", "Without spin–orbit coupling, a narrow gap in r²SCAN+rVV10 of a compound of Sb, Te, Hg or Tl can be too wide as well as too narrow."], "caution": "Some of these results are doubtful; see the notes after them.", "values": {"host_band_gap_eV": 1.21, "stable_charges": [1, -1], "further_charges_may_be_stable": true, "transition_levels": [{"charges": "+1/-1", "above_valence_band_eV": 1.13, "below_conduction_band_eV": 0.08}]}, "structure": {"cell": {"a": 11.287, "b": 4.031, "c": 7.951, "beta": 109.73}, "sites": [["Sb", "4i", 0.1056, 0, 0.3264], ["Se", "4i", 0.3463, 0, 0.3961], ["Se", "4i", 0.389, 0, 0.927]], "relaxed_in": "r²SCAN+rVV10", "starting_structure": "a calculated one from the Alexandria database"}, "ground_state": {"method": "r²SCAN+rVV10", "program": "our DFT code", "energy_above_hull_meV_per_atom": 10, "magnetic_order": "none"}, "notes_on_the_results": {"notes": ["Charges from +1 to −1 were calculated, in a supercell of 48 atoms whose images lie 11.3 Å apart. There, at one mean-value k-point, away from Γ, VASP relaxed twelve defect structures with PBEsol, and then, with r²SCAN+rVV10, the best at each charge that the defect held. A relaxation stops, often at its first step in the second functional, once it is predicted to gain under 4 meV more in the first or 8 meV in the second, and that gain is counted. One that runs out of steps may have up to 50 meV left. The size correction (after Kumagai and Oba) uses a static permittivity of 9 to over 200 by axis. Of two sites it is on the one that is lowest at a charge of +1, by 0.18 eV in PBEsol. Its other charges were started only there, and on another site its levels may differ.", "VASP then ran HSE06 on three of the defect's structures and on the perfect cell, with the atoms held. Those are the states that were stable in r²SCAN or might become so, and the hybrid hasn't tested any other charge. The valence-band top is the perfect cell's highest level, moved by r²SCAN's step from its k-point to the true top, and the gap of 1.2 eV is HSE06's by our DFT code. These values leave out spin–orbit coupling, which narrows the ground state's gap by 0.07 eV.", "As the Fermi level rises through the gap, the defect's charge goes from +1 to −1. (+1/−1) lies 1.13 eV above the valence-band top and 0.08 eV below the conduction-band bottom. It takes more than one electron at once, but there the charge 0 lies 0.08 eV higher by a hydrogen-like estimate, so near that a negative U isn't shown.", "Counting from the valence-band top, the study from r²SCAN+rVV10's energies, in the same gap, has (+1/−1) at 1.11 eV.", "At a charge of +1, it has 3 Sb at 2.88 to 3.31 Å and 2 Se at 3.40 to 3.45 Å, where Se had 3 Sb at 2.58 to 2.90 Å and 2 Se at 3.30 to 3.62 Å, and lies 0.3 Å off the site. At a charge of −1, it has 5 Sb at 3.18 to 3.65 Å and 4 Se at 3.34 to 3.75 Å, where Se had 5 Sb at 2.58 to 3.75 Å and 3 Se at 3.30 to 3.62 Å, and lies 0.3 Å off the site, and one Sb atom has moved 0.8 Å off its site.", "The level (+1/−1) lies so near the conduction-band bottom that the charge −1 may not be stable.", "The remaining notes are on the crystal's structure and ground state.", "The crystal lies 10 meV per atom above another structure of this formula, one built by analogy with a form of BiSe₂, in space group C2/m too but with its atoms arranged differently."], "on_the_method": {"known_error": "Twenty donors' levels were 0.13 eV from measured ones on average, but the eight deeper than 0.1 eV were 0.3 off and the worst 1.2."}}, "run_times": {"this_property": ["Our DFT code, r²SCAN single point, 2 runs (6 atoms): 6 s (60 k-points) and 11 s (240 k-points) on 4 vCPUs (AMD EPYC).", "Our DFT code, r²SCAN single point with band energies, 5 runs (6 atoms, 60 k-points): from 6 s (bands at 11 k-points) to 11 s (bands at 114 k-points) on 4 vCPUs (AMD EPYC), summing to 42 s.", "Our DFT code, HSE06 single point with band energies (6 atoms, 108 k-points, bands at 7 k-points): 2.0 min on 16 vCPUs (AMD EPYC).", "Our DFT code, r²SCAN single point with band energies (6 atoms, 144 k-points, bands at 4 k-points): 7 s on 4 vCPUs (AMD EPYC).", "Our DFT code, r²SCAN DFPT Γ-point phonons, permittivity and Born charges with their ground state (6 atoms, 144 k-points, 450-point k-mesh for the density and further k-points of its own for the field's response): 95 s on 16 vCPUs (AMD EPYC).", "Our DFT code, r²SCAN DFPT Γ-point phonons with their ground state (6 atoms, 576 k-points): 47 s on 16 vCPUs (AMD EPYC).", "pydefect, finite-size charge corrections, 13 runs: 3 to 4 s each on 4 vCPUs, summing to 43 s.", "Its runs, timed or not, include those on the perfect crystal, and the semilocal search for the defect's structures."]}}